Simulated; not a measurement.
{"material": "NbSi₂ on In₂AsP(110)", "family": "semiconductors under one contact", "design": {"semiconductor": "In2AsP", "face": "(110)", "contact": "NbSi2"}, "name": "NbSi₂ on In₂AsP(110)", "semiconductor": "In2AsP", "semiconductor_face": "(110)", "contact": "NbSi2", "contact_structure": "CrSi₂ type", "contact_space_group": "P6_222", "spin": "none, so any magnetic order is left out", "terminating_element": null, "segregated_element": null, "method": "Periodic cells of alternating semiconductor and contact, each with two interfaces and its own orientation of the contact, which takes the strain. The learned potential PET-MAD chose each cell's endings and arrangement. Our DFT code then relaxed all but the semiconductor's middle in r²SCAN (PAW, 480 eV). A barrier joins r²SCAN's Fermi level to the bulk's HSE06 band edges through the electrostatic potential in that middle, with spin–orbit coupling in the valence edge. It and the interface energy are means of the cell's two interfaces. The interface energy is against the bulk semiconductor and the strained contact, whose strain energy is the learned potential's, at the chemical potentials given, which are in the middle of any range that is left free, and against the pure element for any added atoms. That with no reservoir has each cell at the potentials that favour it least, of those that the two crystals allow with the difference between the two mixed elements held as given. A relaxation has settled once its forces are under 0.12 eV/Å and the next step promises under 0.03 eV, or once they are under 0.35 eV/Å and two steps have gained under 0.03 eV.", "check_against_measurements": {"summary": "The calculated electron barriers were compared with 84 published values, for cleanly laid metals and a few silicides on 16 semiconductors, and their difference between two semiconductors under one contact was 0.42 eV off (root mean square), or 0.38 eV without two partly finished cases. Diamond, SiC, GaN and ZnO were then set aside, as their barriers had been 0.6 to 1.2 eV off in separate checks of changing the contact, and on the other eleven it was 0.30 eV off, against 0.58 eV for predicting none, with barriers that were 0.16 eV too low on average, and nearly 0.4 eV on ZnS, ZnTe and CdTe. The difference between two contacts on one III–V crystal was worse than predicting none, and so was that between two nitrides or other such compounds on Si or Ge. On Ge, counting a later comparison, six of the seven contacts that were calculated under 0.35 eV measure 0.49 to 0.60. The ordered alloys, InAs, GaSb, AlSb, AlP, BP, BAs, BeTe, CdSe, the polar faces of CdS, compound contacts on any of these but Si and Ge, hole barriers, interface energies and the effect of changing the face are unchecked.", "properties": {"electron barrier": {"bar": "missed, with an error in a change of 0.42 eV, against a bar of 0.40 and 1.50 for predicting no change, once two partly finished cases are counted", "least_change_taken_as_resolved": "0.45 eV"}}, "failed": {"a barrier's change between two contacts on one III–V crystal": "an error in a change of 0.22 eV, against a bar of 0.40 and 0.17 for predicting no change", "a barrier's change between two nitrides or other such compounds on Si or Ge": "an error in a change of 0.36 eV, against a bar of 0.40 and 0.26 for predicting no change"}}, "notes": ["arsenic's chemical potential is against its layers as r²SCAN relaxed them, which lie much further apart than in grey arsenic", "every interface is clean and at 0 K; the search lets the outer 3 to 4 Å of each crystal mix, which for a reactive metal can take up most or all of the contact, as that may be only 11 Å thick", "the search is short and can miss the lowest arrangement, and the barriers have no image lowering or band bending", "the k-mesh is shifted to leave out the zone's centre, so states at a band's very edge aren't sampled; a negative barrier means that the Fermi level lies in the band, and its size is rough", "VASP supplied the band edges' small steps from the k-mesh to the true extrema, and the spin–orbit shift", "the two mixed elements' chemical potentials differ as the energies of formation of InAs and InP do, or as nearly as the contact allows", "In₂AsP is an ordered crystal, which stands for the alloy with equal parts"], "caution": "Some of these results are doubtful; see the notes after them.", "electron_barrier_eV": -0.19, "hole_barrier_eV": 0.94, "hse06_band_gap_eV": 0.75, "interface_energy_J_per_m2": 1.43, "interface_energy_with_no_reservoir_J_per_m2": 1.65, "values_are": "means over the cells", "cells_without_a_result": 0, "barrier_standard_error_eV": 0.1, "barrier_standard_error_is": "from the 0.14 eV by which such a contact's cells usually scatter", "chemical_potentials_against_the_elements_eV": {"In": -0.37, "As": -0.39, "P": -0.37, "Nb": -0.8, "Si": -0.4}, "cells": [{"contact_face": "(0001)", "contact_strains_percent": [2.3, 0.1], "area_angstrom2": 102.0, "formula": "As24In45Nb36P24Si69", "electron_barrier_eV": -0.17, "hole_barrier_eV": 0.92, "interface_energy_J_per_m2": 1.6, "rough_electron_barriers_at_the_semiconductors_upper_and_lower_faces_from_the_field_in_its_middle_eV": [-0.26, -0.08], "k_mesh": [4, 2, 1], "largest_force_eV_per_angstrom": 0.054, "relaxation_settled": true, "thickest_mixed_layer_angstrom": 0.7, "contact_atoms": 105, "contact_atoms_over_3.6_angstrom_from_the_semiconductors": 72, "structure_from_the_learned_potential": {"lattice_angstrom": [[-8.496, 0.0, 0.0], [-4.248, -12.002, 0.0], [4.254, 4.749, 39.787]], "species": ["Nb", "Si", "Si", "Nb", "Nb", "Nb", "Nb", "Si", "Si", "Si", "Si", "Si", "Si", "Si", "Si", "Si", "Si", "Si", "Si", "Si", "Si", "Si", "Nb", "Si", "Nb", "Si", "Nb", "Nb", "Nb", "In", "P", "P", "P", "As", "As", "In", "As", "As", "In", "In", "In", "In", "In", "P", "In", "In", "P", "P", "P", "As", "As", "As", "As", "In", "In", "In", "In", "In", "P", "In", "P", "In", "P", "In", "P", "As", "As", "As", "As", "In", "In", "In", "In", "In", "P", "In", "P", "In", "P", "In", "P", "As", "As", "As", "As", "In", "In", "In", "In", "In", "P", "In", "P", "In", "P", "In", "P", "In", "As", "In", "In", "In", "As", "As", "As", "In", "In", "P", "P", "In", "P", "P", "In", "As", "In", "In", "In", "As", "In", "As", "Nb", "As", "P", "Nb", "Nb", "Si", "Nb", "Si", "Nb", "Si", "Nb", "Si", "Si", "Si", "Si", "Si", "Si", "Si", "Si", "Si", "Si", "Si", "Si", "Si", "Si", "Nb", "Si", "Nb", "Nb", "Si", "Nb", "Si", "Nb", "Si", "Si", "Si", "Si", "Si", "Si", "Si", "Si", "Si", "Si", "Nb", "Nb", "Nb", "Nb", "Nb", "Nb", "Nb", "Nb", "Nb", "Nb", "Si", "Si", "Si", "Si", "Si", "Si", "Si", "Si", "Si", "Si", "Si", "Si", "Si", "Si", "Si", "Nb", "Nb", "Nb", "Nb", "Nb", "Si", "Si", "Si", "Si", "Si"], "cartesian_positions_angstrom": [[-4.374, -7.67, -14.759], [-10.05, -7.733, -14.748], [-7.204, -7.634, -14.744], [-8.624, -5.251, -14.738], [-8.64, -10.08, -14.732], [-4.365, -2.882, -14.723], [-8.632, -0.455, -14.689], [-5.774, -5.321, -14.694], [-5.796, -0.5, -14.678], [-11.492, -10.027, -14.692], [-2.937, -5.194, -14.689], [-7.205, -2.821, -14.668], [-2.949, -0.384, -14.648], [-1.519, -2.902, -14.649], [-5.825, -10.16, -14.635], [-2.862, -2.485, -12.633], [-5.875, -7.696, -12.644], [-10.092, -9.818, -12.624], [-7.211, -5.547, -12.614], [-5.772, -2.69, -12.604], [-7.192, -0.661, -12.591], [-10.025, -5.59, -12.588], [-8.606, -7.691, -12.571], [-2.887, -7.669, -12.58], [-4.372, -5.429, -12.502], [-7.2, -9.992, -12.482], [-4.372, -9.887, -12.483], [-8.559, -2.907, -12.449], [-4.463, -0.439, -12.428], [-1.531, -0.286, -11.807], [-2.466, -4.155, -11.209], [-6.27, -4.246, -11.108], [-10.838, -11.14, -11.027], [-4.164, -7.311, -10.026], [-8.358, -7.633, -9.829], [-6.169, -9.203, -9.793], [-4.283, -1.234, -9.725], [-8.657, -1.55, -9.661], [-10.567, -8.938, -9.351], [-6.36, -2.721, -9.03], [-2.314, -2.866, -8.986], [-8.464, -6.074, -7.589], [-4.262, -6.081, -7.544], [-6.334, -10.448, -7.49], [-4.292, -11.956, -7.452], [-8.476, -11.876, -7.44], [-10.664, -10.519, -7.364], [-6.365, -4.588, -7.333], [-2.129, -4.666, -7.281], [-8.496, -7.501, -5.309], [-4.248, -7.501, -5.309], [-4.248, -1.5, -5.309], [-8.496, -1.5, -5.309], [-10.62, -9.049, -5.309], [-6.372, -9.049, -5.309], [-6.372, -3.048, -5.309], [-2.124, -3.048, -5.309], [-8.496, -5.954, -3.186], [-10.62, -10.502, -3.186], [-4.248, -5.954, -3.186], [-6.372, -10.502, -3.186], [-8.496, -11.955, -3.186], [-6.372, -4.501, -3.186], [-4.248, -11.955, -3.186], [-2.124, -4.501, -3.186], [-8.496, -7.501, -1.062], [-4.248, -7.501, -1.062], [-4.248, -1.5, -1.062], [-8.496, -1.5, -1.062], [-10.62, -9.049, -1.062], [-6.372, -9.049, -1.062], [-6.372, -3.048, -1.062], [-2.124, -3.048, -1.062], [-8.496, -5.954, 1.062], [-10.62, -10.502, 1.062], [-4.248, -5.954, 1.062], [-6.372, -10.502, 1.062], [-8.496, -11.955, 1.062], [-6.372, -4.501, 1.062], [-4.248, -11.955, 1.062], [-2.124, -4.501, 1.062], [-8.496, -7.501, 3.186], [-4.248, -7.501, 3.186], [-4.248, -1.5, 3.186], [-8.496, -1.5, 3.186], [-10.62, -9.049, 3.186], [-6.372, -9.049, 3.186], [-6.372, -3.048, 3.186], [-2.124, -3.048, 3.186], [-8.496, -5.954, 5.309], [-10.62, -10.502, 5.309], [-4.248, -5.954, 5.309], [-6.372, -10.502, 5.309], [-8.496, -11.955, 5.309], [-6.372, -4.501, 5.309], [-4.248, -11.955, 5.309], [-2.124, -4.501, 5.309], [-6.382, -2.928, 7.312], [-4.258, -7.554, 7.402], [-6.398, -9.07, 7.419], [-2.098, -3.063, 7.431], [-10.62, -9.084, 7.44], [-8.512, -7.502, 7.459], [-4.206, -1.5, 7.485], [-8.526, -1.443, 7.495], [-8.436, -5.76, 9.386], [-4.381, -5.948, 9.435], [-6.327, -4.344, 9.418], [-10.62, -10.552, 9.548], [-8.496, -11.962, 9.6], [-6.415, -10.471, 9.579], [-2.215, -4.585, 9.674], [-4.281, -11.948, 9.708], [-4.386, -7.576, 11.517], [-7.164, -9.14, 11.656], [-10.248, -9.158, 11.683], [-2.386, -2.995, 11.703], [-8.5, -1.607, 11.708], [-6.208, -3.162, 11.707], [-8.078, -6.502, 11.864], [-10.716, -6.314, 12.029], [-4.308, -0.433, 12.502], [-4.399, -10.297, 12.732], [-4.357, -2.897, 14.043], [-8.632, -10.091, 14.115], [-3.052, -5.251, 14.135], [-4.421, -7.702, 14.162], [-9.993, -7.698, 14.155], [-8.589, -5.325, 14.174], [-5.726, -5.318, 14.188], [-8.588, -0.553, 14.203], [-5.959, -0.452, 14.2], [-2.7, -0.663, 14.216], [-7.251, -7.707, 14.242], [-11.281, -10.214, 14.257], [-1.425, -2.932, 14.269], [-5.964, -9.973, 14.279], [-7.285, -2.988, 14.286], [-5.155, -4.098, 16.316], [-3.606, -6.511, 16.324], [-3.613, -1.756, 16.325], [-9.408, -6.501, 16.336], [-9.368, -11.298, 16.335], [-7.849, -8.938, 16.369], [-5.129, -8.885, 16.375], [-10.754, -8.903, 16.375], [-12.106, -11.335, 16.382], [-2.26, -4.127, 16.385], [-6.493, -11.328, 16.386], [-0.893, -1.709, 16.394], [-6.482, -1.72, 16.397], [-7.839, -4.15, 16.406], [-6.496, -6.512, 16.414], [-5.82, -2.983, 18.549], [-1.578, -0.573, 18.554], [-10.072, -10.176, 18.543], [-5.825, -7.775, 18.562], [-10.071, -5.38, 18.547], [-7.164, -0.46, 18.557], [-7.168, -10.058, 18.551], [-2.926, -7.653, 18.547], [-7.165, -5.26, 18.57], [-2.921, -2.855, 18.548], [-8.623, -2.919, 18.559], [-4.37, -0.516, 18.528], [-4.375, -10.118, 18.554], [-8.628, -7.718, 18.544], [-4.371, -5.316, 18.54], [-4.371, -2.92, 20.717], [-8.621, -0.516, 20.717], [-8.619, -10.114, 20.719], [-4.372, -7.721, 20.726], [-8.624, -5.325, 20.722], [-5.813, -0.464, 20.715], [-5.826, -10.068, 20.734], [-10.074, -7.673, 20.732], [-5.818, -5.28, 20.725], [-1.582, -2.873, 20.726], [-7.164, -2.971, 20.724], [-2.923, -0.564, 20.723], [-11.41, -10.164, 20.727], [-7.172, -7.773, 20.73], [-2.922, -5.378, 20.723], [-0.91, -1.715, 22.884], [-9.411, -11.312, 22.887], [-5.157, -8.917, 22.907], [-9.402, -6.522, 22.918], [-5.151, -4.13, 22.885], [-6.494, -1.713, 22.898], [-6.5, -11.316, 22.923], [-10.744, -8.925, 22.927], [-6.499, -6.527, 22.921], [-2.247, -4.134, 22.908], [-3.587, -1.72, 22.89], [-12.078, -11.323, 22.896], [-7.842, -8.912, 22.926], [-3.572, -6.541, 22.918], [-7.836, -4.128, 22.889]]}, "structure_relaxed_in_r2scan": {"lattice_angstrom": [[-8.496, 0.0, 0.0], [-4.248, -12.002, 0.0], [4.225, 4.741, 39.848]], "species": ["Nb", "Si", "Si", "Nb", "Nb", "Nb", "Nb", "Si", "Si", "Si", "Si", "Si", "Si", "Si", "Si", "Si", "Si", "Si", "Si", "Si", "Si", "Si", "Nb", "Si", "Nb", "Si", "Nb", "Nb", "Nb", "In", "P", "P", "P", "As", "As", "In", "As", "As", "In", "In", "In", "In", "In", "P", "In", "In", "P", "P", "P", "As", "As", "As", "As", "In", "In", "In", "In", "In", "P", "In", "P", "In", "P", "In", "P", "As", "As", "As", "As", "In", "In", "In", "In", "In", "P", "In", "P", "In", "P", "In", "P", "As", "As", "As", "As", "In", "In", "In", "In", "In", "P", "In", "P", "In", "P", "In", "P", "In", "As", "In", "In", "In", "As", "As", "As", "In", "In", "P", "P", "In", "P", "P", "In", "As", "In", "In", "In", "As", "In", "As", "Nb", "As", "P", "Nb", "Nb", "Si", "Nb", "Si", "Nb", "Si", "Nb", "Si", "Si", "Si", "Si", "Si", "Si", "Si", "Si", "Si", "Si", "Si", "Si", "Si", "Si", "Nb", "Si", "Nb", "Nb", "Si", "Nb", "Si", "Nb", "Si", "Si", "Si", "Si", "Si", "Si", "Si", "Si", "Si", "Si", "Nb", "Nb", "Nb", "Nb", "Nb", "Nb", "Nb", "Nb", "Nb", "Nb", "Si", "Si", "Si", "Si", "Si", "Si", "Si", "Si", "Si", "Si", "Si", "Si", "Si", "Si", "Si", "Nb", "Nb", "Nb", "Nb", "Nb", "Si", "Si", "Si", "Si", "Si"], "cartesian_positions_angstrom": [[-4.342, -7.654, -14.776], [-10.036, -7.728, -14.786], [-7.182, -7.612, -14.79], [-8.58, -5.225, -14.752], [-8.607, -10.057, -14.742], [-4.361, -2.88, -14.754], [-8.615, -0.428, -14.687], [-5.769, -5.315, -14.722], [-5.79, -0.482, -14.7], [-11.426, -9.993, -14.72], [-2.904, -5.184, -14.72], [-7.153, -2.812, -14.694], [-2.941, -0.357, -14.672], [-1.528, -2.891, -14.685], [-5.821, -10.124, -14.651], [-2.842, -2.481, -12.656], [-5.888, -7.704, -12.693], [-10.065, -9.788, -12.648], [-7.147, -5.572, -12.634], [-5.756, -2.662, -12.616], [-7.161, -0.686, -12.599], [-10.016, -5.594, -12.636], [-8.581, -7.691, -12.631], [-2.815, -7.653, -12.612], [-4.322, -5.432, -12.567], [-7.112, -9.968, -12.438], [-4.315, -9.872, -12.557], [-8.563, -2.924, -12.559], [-4.45, -0.429, -12.494], [-1.523, -0.293, -11.865], [-2.413, -4.157, -11.243], [-6.289, -4.223, -11.142], [-10.802, -11.122, -11.069], [-4.181, -7.383, -10.1], [-8.399, -7.604, -9.797], [-6.241, -9.161, -9.726], [-4.3, -1.285, -9.71], [-8.686, -1.49, -9.635], [-10.574, -8.945, -9.336], [-6.398, -2.733, -9.05], [-2.313, -2.884, -9.01], [-8.496, -6.066, -7.596], [-4.306, -6.108, -7.588], [-6.363, -10.452, -7.458], [-4.317, -11.948, -7.453], [-8.493, -11.894, -7.469], [-10.681, -10.53, -7.353], [-6.394, -4.582, -7.334], [-2.171, -4.671, -7.283], [-8.496, -7.501, -5.309], [-4.248, -7.501, -5.309], [-4.248, -1.5, -5.309], [-8.496, -1.5, -5.309], [-10.62, -9.049, -5.309], [-6.372, -9.049, -5.309], [-6.372, -3.048, -5.309], [-2.124, -3.048, -5.309], [-8.496, -5.954, -3.186], [-10.62, -10.502, -3.186], [-4.248, -5.954, -3.186], [-6.372, -10.502, -3.186], [-8.496, -11.955, -3.186], [-6.372, -4.501, -3.186], [-4.248, -11.955, -3.186], [-2.124, -4.501, -3.186], [-8.496, -7.501, -1.062], [-4.248, -7.501, -1.062], [-4.248, -1.5, -1.062], [-8.496, -1.5, -1.062], [-10.62, -9.049, -1.062], [-6.372, -9.049, -1.062], [-6.372, -3.048, -1.062], [-2.124, -3.048, -1.062], [-8.496, -5.954, 1.062], [-10.62, -10.502, 1.062], [-4.248, -5.954, 1.062], [-6.372, -10.502, 1.062], [-8.496, -11.955, 1.062], [-6.372, -4.501, 1.062], [-4.248, -11.955, 1.062], [-2.124, -4.501, 1.062], [-8.496, -7.501, 3.186], [-4.248, -7.501, 3.186], [-4.248, -1.5, 3.186], [-8.496, -1.5, 3.186], [-10.62, -9.049, 3.186], [-6.372, -9.049, 3.186], [-6.372, -3.048, 3.186], [-2.124, -3.048, 3.186], [-8.496, -5.954, 5.309], [-10.62, -10.502, 5.309], [-4.248, -5.954, 5.309], [-6.372, -10.502, 5.309], [-8.496, -11.955, 5.309], [-6.372, -4.501, 5.309], [-4.248, -11.955, 5.309], [-2.124, -4.501, 5.309], [-6.389, -2.931, 7.327], [-4.262, -7.523, 7.416], [-6.393, -9.052, 7.413], [-2.068, -3.05, 7.433], [-10.631, -9.06, 7.44], [-8.512, -7.5, 7.434], [-4.203, -1.52, 7.45], [-8.512, -1.412, 7.498], [-8.436, -5.772, 9.398], [-4.369, -5.935, 9.496], [-6.332, -4.344, 9.422], [-10.622, -10.525, 9.545], [-8.507, -11.913, 9.51], [-6.412, -10.488, 9.54], [-2.197, -4.554, 9.596], [-4.276, -11.962, 9.77], [-4.388, -7.609, 11.514], [-7.05, -9.157, 11.662], [-10.249, -9.2, 11.729], [-2.378, -3.218, 11.777], [-8.512, -1.656, 11.758], [-6.16, -3.187, 11.717], [-8.116, -6.602, 11.84], [-10.71, -6.361, 12.099], [-4.287, -0.43, 12.503], [-4.422, -10.359, 12.753], [-4.385, -2.899, 14.09], [-8.626, -10.096, 14.164], [-3.106, -5.23, 14.131], [-4.413, -7.674, 14.221], [-9.957, -7.724, 14.162], [-8.622, -5.341, 14.165], [-5.7, -5.352, 14.204], [-8.572, -0.554, 14.262], [-5.946, -0.421, 14.209], [-2.685, -0.719, 14.227], [-7.25, -7.707, 14.268], [-11.281, -10.227, 14.264], [-1.415, -2.926, 14.268], [-5.991, -9.917, 14.268], [-7.344, -2.969, 14.261], [-5.17, -4.103, 16.322], [-3.594, -6.506, 16.336], [-3.629, -1.737, 16.323], [-9.412, -6.486, 16.362], [-9.369, -11.31, 16.346], [-7.851, -8.926, 16.385], [-5.137, -8.886, 16.403], [-10.759, -8.9, 16.384], [-12.1, -11.313, 16.388], [-2.247, -4.122, 16.394], [-6.503, -11.318, 16.385], [-0.898, -1.692, 16.416], [-6.48, -1.718, 16.387], [-7.842, -4.154, 16.402], [-6.504, -6.502, 16.436], [-5.829, -2.988, 18.553], [-1.592, -0.575, 18.568], [-10.073, -10.172, 18.562], [-5.837, -7.784, 18.586], [-10.087, -5.38, 18.568], [-7.161, -0.446, 18.562], [-7.163, -10.05, 18.57], [-2.917, -7.636, 18.567], [-7.164, -5.248, 18.587], [-2.924, -2.848, 18.549], [-8.63, -2.915, 18.576], [-4.372, -0.516, 18.546], [-4.372, -10.113, 18.583], [-8.626, -7.707, 18.577], [-4.376, -5.31, 18.559], [-4.375, -2.913, 20.73], [-8.622, -0.509, 20.737], [-8.622, -10.108, 20.745], [-4.376, -7.715, 20.751], [-8.628, -5.317, 20.745], [-5.826, -0.46, 20.734], [-5.833, -10.057, 20.755], [-10.081, -7.66, 20.76], [-5.829, -5.271, 20.747], [-1.59, -2.857, 20.739], [-7.168, -2.968, 20.738], [-2.92, -0.56, 20.739], [-11.408, -10.156, 20.754], [-7.169, -7.772, 20.756], [-2.922, -5.369, 20.742], [-0.922, -1.707, 22.913], [-9.418, -11.308, 22.92], [-5.174, -8.903, 22.944], [-9.404, -6.516, 22.956], [-5.161, -4.116, 22.916], [-6.5, -1.712, 22.923], [-6.504, -11.31, 22.948], [-10.744, -8.91, 22.967], [-6.503, -6.518, 22.954], [-2.239, -4.118, 22.93], [-3.579, -1.718, 22.914], [-12.079, -11.318, 22.918], [-7.849, -8.915, 22.965], [-3.581, -6.527, 22.952], [-7.83, -4.122, 22.918]]}}, {"contact_face": "(10-10)", "contact_strains_percent": [5.4, 2.2], "area_angstrom2": 102.0, "formula": "As28In57Nb34P29Si60", "electron_barrier_eV": -0.21, "hole_barrier_eV": 0.96, "interface_energy_J_per_m2": 1.25, "rough_electron_barriers_at_the_semiconductors_upper_and_lower_faces_from_the_field_in_its_middle_eV": [-0.36, -0.06], "k_mesh": [4, 2, 1], "largest_force_eV_per_angstrom": 0.081, "relaxation_settled": true, "thickest_mixed_layer_angstrom": 0.9, "contact_atoms": 94, "contact_atoms_over_3.6_angstrom_from_the_semiconductors": 61, "structure_from_the_learned_potential": {"lattice_angstrom": [[8.496, 0.0, 0.0], [0.0, 12.002, 0.0], [1.197, 5.29, 44.367]], "species": ["Nb", "Nb", "Nb", "Si", "Si", "Si", "Si", "Si", "Si", "Si", "Si", "Si", "Nb", "Nb", "Nb", "Nb", "Nb", "Nb", "Si", "Si", "Si", "P", "As", "As", "In", "In", "As", "In", "As", "In", "In", "In", "In", "P", "P", "P", "P", "In", "As", "As", "In", "In", "As", "In", "As", "In", "In", "P", "In", "P", "In", "In", "P", "P", "As", "As", "As", "As", "In", "In", "In", "In", "In", "P", "In", "P", "In", "P", "In", "P", "As", "As", "As", "As", "In", "In", "In", "In", "In", "P", "In", "P", "In", "P", "In", "P", "As", "As", "As", "As", "In", "In", "In", "In", "In", "P", "In", "P", "In", "P", "In", "P", "As", "In", "In", "In", "As", "As", "In", "As", "In", "P", "In", "P", "P", "In", "In", "P", "In", "As", "As", "In", "As", "In", "As", "In", "In", "In", "P", "P", "Nb", "In", "In", "In", "P", "P", "Si", "Si", "Si", "Nb", "Nb", "Nb", "Nb", "Nb", "Nb", "Si", "Si", "Si", "Si", "Si", "Si", "Si", "Si", "Si", "Nb", "Nb", "Nb", "Si", "Si", "Si", "Si", "Si", "Si", "Si", "Si", "Si", "Nb", "Nb", "Nb", "Nb", "Nb", "Nb", "Si", "Si", "Si", "Si", "Si", "Si", "Si", "Si", "Si", "Nb", "Nb", "Nb", "Si", "Si", "Si", "Si", "Si", "Si", "Si", "Si", "Si", "Nb", "Nb", "Nb", "Nb", "Nb", "Nb", "Si", "Si", "Si", "Si", "Si", "Si", "Si", "Si", "Si"], "cartesian_positions_angstrom": [[6.094, 5.928, -18.15], [3.254, 9.938, -18.133], [0.449, 1.919, -18.08], [4.403, 0.317, -17.497], [7.754, 11.493, -17.487], [2.109, 7.549, -17.392], [7.27, 8.302, -17.398], [4.981, 3.525, -17.331], [1.594, 4.308, -17.25], [4.707, 7.994, -17.04], [1.873, 11.928, -16.893], [7.48, 3.868, -16.78], [6.358, 1.38, -16.088], [3.642, 5.72, -16.049], [0.634, 9.65, -16.052], [3.101, 2.189, -16.028], [5.806, 10.283, -16.05], [0.132, 6.228, -15.989], [6.116, 6.059, -15.555], [0.503, 1.544, -15.473], [3.162, 10.159, -15.46], [4.662, 8.09, -14.743], [4.32, 0.202, -14.539], [7.934, 11.475, -14.479], [2.006, 7.713, -14.202], [7.297, 8.272, -14.069], [4.07, 4.28, -13.903], [6.466, 3.036, -13.741], [8.494, 4.776, -13.73], [1.81, 2.947, -13.435], [4.232, 0.25, -11.807], [8.297, 0.061, -11.773], [4.32, 5.946, -11.712], [6.493, 7.433, -11.703], [2.218, 7.42, -11.652], [6.338, 1.668, -11.563], [1.978, 1.413, -11.475], [0.099, 6.0, -11.425], [4.287, 10.556, -9.74], [8.479, 10.472, -9.676], [2.172, 9.01, -9.635], [6.361, 8.934, -9.622], [4.255, 4.487, -9.522], [2.135, 2.923, -9.412], [0.022, 4.448, -9.376], [6.37, 2.965, -9.39], [4.265, 11.987, -7.48], [2.133, 7.568, -7.478], [0.011, 11.996, -7.475], [6.351, 7.534, -7.46], [4.23, 6.077, -7.42], [8.501, 6.124, -7.372], [6.382, 1.434, -7.377], [2.145, 1.424, -7.371], [0.0, 10.502, -5.309], [0.0, 4.501, -5.309], [4.248, 10.502, -5.309], [4.248, 4.501, -5.309], [6.372, 8.954, -5.309], [6.372, 2.953, -5.309], [2.124, 8.954, -5.309], [2.124, 2.953, -5.309], [0.0, 0.047, -3.186], [6.372, 7.501, -3.186], [0.0, 6.048, -3.186], [6.372, 1.5, -3.186], [4.248, 0.047, -3.186], [2.124, 7.501, -3.186], [4.248, 6.048, -3.186], [2.124, 1.5, -3.186], [0.0, 10.502, -1.062], [0.0, 4.501, -1.062], [4.248, 10.502, -1.062], [4.248, 4.501, -1.062], [6.372, 8.954, -1.062], [6.372, 2.953, -1.062], [2.124, 8.954, -1.062], [2.124, 2.953, -1.062], [0.0, 0.047, 1.062], [6.372, 7.501, 1.062], [0.0, 6.048, 1.062], [6.372, 1.5, 1.062], [4.248, 0.047, 1.062], [2.124, 7.501, 1.062], [4.248, 6.048, 1.062], [2.124, 1.5, 1.062], [0.0, 10.502, 3.186], [0.0, 4.501, 3.186], [4.248, 10.502, 3.186], [4.248, 4.501, 3.186], [6.372, 8.954, 3.186], [6.372, 2.953, 3.186], [2.124, 8.954, 3.186], [2.124, 2.953, 3.186], [0.0, 0.047, 5.309], [6.372, 7.501, 5.309], [0.0, 6.048, 5.309], [6.372, 1.5, 5.309], [4.248, 0.047, 5.309], [2.124, 7.501, 5.309], [4.248, 6.048, 5.309], [2.124, 1.5, 5.309], [0.022, 4.443, 7.381], [2.107, 8.981, 7.383], [6.351, 8.988, 7.404], [6.38, 2.936, 7.408], [4.25, 4.458, 7.414], [4.222, 10.527, 7.465], [2.135, 2.892, 7.487], [8.484, 10.527, 7.491], [8.473, 6.028, 9.43], [2.111, 7.446, 9.453], [4.245, 6.033, 9.485], [6.379, 7.476, 9.497], [6.351, 1.508, 9.548], [4.228, 0.102, 9.57], [8.493, 0.098, 9.606], [2.109, 1.549, 9.767], [2.238, 9.021, 11.398], [8.3, 4.435, 11.495], [4.114, 4.547, 11.63], [6.427, 8.874, 11.617], [4.378, 10.49, 11.651], [6.168, 2.88, 11.713], [0.148, 10.57, 11.863], [1.982, 3.049, 11.966], [8.187, 5.871, 13.645], [4.016, 6.015, 13.801], [2.525, 8.175, 13.925], [6.303, 7.613, 14.01], [0.018, 9.037, 14.05], [5.905, 1.367, 14.076], [4.597, 10.797, 14.286], [1.4, 11.596, 14.337], [1.912, 2.926, 14.681], [7.132, 3.652, 15.045], [7.4, 11.158, 15.36], [1.195, 7.204, 15.5], [4.166, 3.357, 15.514], [8.426, 1.65, 16.052], [5.688, 5.47, 16.057], [3.272, 0.994, 16.059], [2.757, 9.517, 16.07], [6.126, 8.934, 16.102], [0.578, 4.755, 16.167], [0.194, 9.214, 16.733], [3.1, 5.268, 16.91], [5.829, 1.219, 16.939], [4.242, 7.528, 17.345], [7.506, 6.924, 17.405], [4.626, 10.934, 17.413], [1.446, 11.499, 17.424], [7.078, 3.493, 17.507], [1.818, 2.874, 17.535], [7.28, 11.226, 18.073], [1.641, 7.208, 18.119], [4.462, 3.221, 18.166], [2.773, 9.606, 18.754], [5.612, 5.619, 18.746], [8.437, 1.589, 18.758], [6.168, 8.82, 18.759], [0.497, 4.823, 18.797], [3.31, 0.821, 18.748], [5.875, 1.207, 19.437], [0.216, 9.216, 19.39], [3.063, 5.215, 19.432], [4.701, 10.884, 20.148], [7.548, 6.887, 20.138], [1.87, 2.875, 20.173], [1.377, 11.539, 20.144], [4.226, 7.552, 20.14], [7.05, 3.537, 20.178], [7.291, 11.199, 20.889], [1.637, 7.218, 20.903], [4.456, 3.213, 20.91], [3.232, 0.922, 21.544], [6.074, 8.932, 21.536], [0.414, 4.935, 21.539], [2.854, 9.494, 21.549], [5.69, 5.503, 21.533], [0.017, 1.482, 21.543], [5.873, 1.208, 22.182], [0.216, 9.21, 22.197], [3.051, 5.219, 22.196], [1.361, 11.595, 22.852], [4.201, 7.615, 22.848], [7.025, 3.61, 22.845], [4.728, 10.814, 22.853], [7.567, 6.824, 22.844], [1.893, 2.82, 22.853], [4.459, 3.212, 23.474], [7.3, 11.208, 23.472], [1.639, 7.216, 23.493], [3.27, 0.877, 24.246], [6.129, 8.884, 24.248], [0.457, 4.883, 24.225], [8.466, 1.535, 24.241], [2.817, 9.536, 24.274], [5.63, 5.549, 24.216], [5.86, 1.202, 24.857], [0.23, 9.199, 25.015], [3.037, 5.225, 24.967], [1.822, 2.934, 25.624], [4.652, 10.922, 25.652], [7.496, 6.922, 25.626], [1.45, 11.462, 25.672], [4.275, 7.518, 25.659], [7.088, 3.495, 25.608]]}, "structure_relaxed_in_r2scan": {"lattice_angstrom": [[8.496, 0.0, 0.0], [0.0, 12.002, 0.0], [1.19, 5.296, 44.381]], "species": ["Nb", "Nb", "Nb", "Si", "Si", "Si", "Si", "Si", "Si", "Si", "Si", "Si", "Nb", "Nb", "Nb", "Nb", "Nb", "Nb", "Si", "Si", "Si", "P", "As", "As", "In", "In", "As", "In", "As", "In", "In", "In", "In", "P", "P", "P", "P", "In", "As", "As", "In", "In", "As", "In", "As", "In", "In", "P", "In", "P", "In", "In", "P", "P", "As", "As", "As", "As", "In", "In", "In", "In", "In", "P", "In", "P", "In", "P", "In", "P", "As", "As", "As", "As", "In", "In", "In", "In", "In", "P", "In", "P", "In", "P", "In", "P", "As", "As", "As", "As", "In", "In", "In", "In", "In", "P", "In", "P", "In", "P", "In", "P", "As", "In", "In", "In", "As", "As", "In", "As", "In", "P", "In", "P", "P", "In", "In", "P", "In", "As", "As", "In", "As", "In", "As", "In", "In", "In", "P", "P", "Nb", "In", "In", "In", "P", "P", "Si", "Si", "Si", "Nb", "Nb", "Nb", "Nb", "Nb", "Nb", "Si", "Si", "Si", "Si", "Si", "Si", "Si", "Si", "Si", "Nb", "Nb", "Nb", "Si", "Si", "Si", "Si", "Si", "Si", "Si", "Si", "Si", "Nb", "Nb", "Nb", "Nb", "Nb", "Nb", "Si", "Si", "Si", "Si", "Si", "Si", "Si", "Si", "Si", "Nb", "Nb", "Nb", "Si", "Si", "Si", "Si", "Si", "Si", "Si", "Si", "Si", "Nb", "Nb", "Nb", "Nb", "Nb", "Nb", "Si", "Si", "Si", "Si", "Si", "Si", "Si", "Si", "Si"], "cartesian_positions_angstrom": [[6.102, 5.941, -18.136], [3.281, 9.934, -18.138], [0.465, 1.935, -18.1], [4.408, 0.307, -17.49], [7.788, 11.52, -17.487], [2.091, 7.555, -17.408], [7.27, 8.317, -17.412], [5.012, 3.506, -17.335], [1.603, 4.317, -17.245], [4.72, 8.003, -17.032], [1.882, 11.916, -16.907], [7.505, 3.863, -16.807], [6.351, 1.371, -16.088], [3.647, 5.735, -16.052], [0.63, 9.63, -16.071], [3.12, 2.199, -16.035], [5.879, 10.312, -16.065], [0.14, 6.263, -16.013], [6.142, 6.025, -15.541], [0.511, 1.554, -15.491], [3.196, 10.114, -15.471], [4.656, 8.13, -14.733], [4.302, 0.185, -14.558], [7.955, 11.491, -14.499], [2.015, 7.66, -14.189], [7.268, 8.29, -14.079], [4.051, 4.267, -13.898], [6.441, 2.988, -13.727], [8.416, 4.795, -13.713], [1.762, 2.959, -13.458], [4.211, 0.239, -11.846], [8.295, 0.064, -11.821], [4.326, 5.941, -11.733], [6.479, 7.447, -11.701], [2.228, 7.429, -11.64], [6.322, 1.642, -11.536], [1.963, 1.426, -11.482], [0.098, 6.027, -11.429], [4.283, 10.567, -9.74], [8.472, 10.481, -9.694], [2.169, 9.025, -9.633], [6.355, 8.939, -9.62], [4.246, 4.489, -9.527], [2.13, 2.924, -9.429], [0.018, 4.453, -9.384], [6.365, 2.97, -9.397], [4.266, 11.991, -7.493], [2.129, 7.568, -7.472], [0.008, 11.995, -7.497], [6.349, 7.529, -7.45], [4.226, 6.075, -7.433], [8.501, 6.121, -7.386], [6.382, 1.439, -7.37], [2.141, 1.43, -7.372], [0.0, 10.502, -5.309], [0.0, 4.501, -5.309], [4.248, 10.502, -5.309], [4.248, 4.501, -5.309], [6.372, 8.954, -5.309], [6.372, 2.953, -5.309], [2.124, 8.954, -5.309], [2.124, 2.953, -5.309], [0.0, 0.047, -3.186], [6.372, 7.501, -3.186], [0.0, 6.048, -3.186], [6.372, 1.5, -3.186], [4.248, 0.047, -3.186], [2.124, 7.501, -3.186], [4.248, 6.048, -3.186], [2.124, 1.5, -3.186], [0.0, 10.502, -1.062], [0.0, 4.501, -1.062], [4.248, 10.502, -1.062], [4.248, 4.501, -1.062], [6.372, 8.954, -1.062], [6.372, 2.953, -1.062], [2.124, 8.954, -1.062], [2.124, 2.953, -1.062], [0.0, 0.047, 1.062], [6.372, 7.501, 1.062], [0.0, 6.048, 1.062], [6.372, 1.5, 1.062], [4.248, 0.047, 1.062], [2.124, 7.501, 1.062], [4.248, 6.048, 1.062], [2.124, 1.5, 1.062], [0.0, 10.502, 3.186], [0.0, 4.501, 3.186], [4.248, 10.502, 3.186], [4.248, 4.501, 3.186], [6.372, 8.954, 3.186], [6.372, 2.953, 3.186], [2.124, 8.954, 3.186], [2.124, 2.953, 3.186], [0.0, 0.047, 5.309], [6.372, 7.501, 5.309], [0.0, 6.048, 5.309], [6.372, 1.5, 5.309], [4.248, 0.047, 5.309], [2.124, 7.501, 5.309], [4.248, 6.048, 5.309], [2.124, 1.5, 5.309], [0.021, 4.447, 7.381], [2.1, 8.987, 7.393], [6.348, 8.998, 7.411], [6.377, 2.939, 7.425], [4.241, 4.463, 7.412], [4.216, 10.535, 7.463], [2.132, 2.886, 7.509], [8.481, 10.538, 7.484], [8.472, 6.017, 9.453], [2.09, 7.466, 9.459], [4.228, 6.05, 9.492], [6.375, 7.474, 9.482], [6.372, 1.507, 9.552], [4.252, 0.097, 9.592], [8.517, 0.084, 9.628], [2.123, 1.542, 9.77], [2.128, 9.03, 11.438], [8.307, 4.446, 11.519], [4.134, 4.58, 11.627], [6.343, 8.822, 11.64], [4.319, 10.481, 11.666], [6.173, 2.87, 11.741], [0.036, 10.615, 11.926], [2.011, 3.066, 11.973], [8.187, 5.882, 13.656], [3.961, 5.977, 13.842], [2.55, 8.18, 13.908], [6.304, 7.617, 14.004], [0.042, 9.033, 14.082], [5.856, 1.37, 14.085], [4.565, 10.818, 14.291], [1.436, 11.593, 14.36], [1.899, 2.917, 14.649], [7.173, 3.638, 15.02], [7.404, 11.197, 15.342], [1.226, 7.207, 15.48], [4.137, 3.358, 15.471], [8.495, 1.653, 16.047], [5.681, 5.444, 16.02], [3.301, 0.998, 16.064], [2.769, 9.476, 16.082], [6.155, 8.986, 16.092], [0.6, 4.781, 16.153], [0.208, 9.203, 16.753], [3.105, 5.291, 16.92], [5.862, 1.213, 16.953], [4.274, 7.537, 17.338], [7.512, 6.944, 17.377], [4.624, 10.931, 17.414], [1.456, 11.486, 17.408], [7.065, 3.501, 17.448], [1.851, 2.918, 17.494], [7.276, 11.212, 18.058], [1.661, 7.246, 18.107], [4.457, 3.219, 18.139], [2.79, 9.595, 18.773], [5.618, 5.612, 18.726], [8.458, 1.581, 18.734], [6.164, 8.834, 18.755], [0.505, 4.865, 18.787], [3.317, 0.836, 18.736], [5.883, 1.223, 19.459], [0.223, 9.22, 19.423], [3.065, 5.216, 19.446], [4.708, 10.889, 20.147], [7.557, 6.885, 20.12], [1.872, 2.875, 20.158], [1.394, 11.553, 20.126], [4.218, 7.553, 20.124], [7.066, 3.555, 20.15], [7.294, 11.196, 20.874], [1.646, 7.23, 20.902], [4.465, 3.228, 20.883], [3.247, 0.929, 21.544], [6.079, 8.932, 21.537], [0.427, 4.931, 21.536], [2.848, 9.514, 21.547], [5.681, 5.513, 21.517], [0.024, 1.492, 21.536], [5.89, 1.219, 22.176], [0.217, 9.217, 22.204], [3.054, 5.219, 22.194], [1.356, 11.593, 22.861], [4.21, 7.6, 22.855], [7.024, 3.606, 22.844], [4.725, 10.838, 22.862], [7.576, 6.839, 22.856], [1.898, 2.841, 22.856], [4.463, 3.212, 23.488], [7.297, 11.22, 23.5], [1.639, 7.218, 23.505], [3.273, 0.878, 24.244], [6.124, 8.892, 24.269], [0.468, 4.88, 24.228], [8.481, 1.546, 24.242], [2.815, 9.54, 24.285], [5.635, 5.56, 24.221], [5.867, 1.219, 24.858], [0.228, 9.195, 24.997], [3.05, 5.23, 24.952], [1.847, 2.908, 25.64], [4.656, 10.909, 25.682], [7.513, 6.918, 25.64], [1.454, 11.484, 25.679], [4.256, 7.526, 25.667], [7.1, 3.518, 25.631]]}}], "notes_on_the_results": {"notes": ["at electron barriers under 0.10 eV the Fermi level is inside r²SCAN's own conduction band, whose electrons may hold the barrier up", "the search could add or remove atoms at the chemical potentials given, as if from a reservoir, and the interface energy includes what that gained; had the two crystals been their only source, with pure elements left over or the alloy's proportions shifted, the same cells would give 1.65 J/m², or less if those elements reacted in turn"]}, "run_times": ["structure search with the learned potential PET-MAD, 2 runs (198 to 208 atoms): 1,098 to 1,335 s each on 16 vCPUs (AMD EPYC).", "r²SCAN relaxation in our DFT code (198 atoms): 487 s on 16 vCPUs (Intel Xeon).", "r²SCAN single point in our DFT code (198 atoms): 431 s on 60 vCPUs (Intel Xeon).", "r²SCAN relaxation in our DFT code (208 atoms): 160 s on 60 vCPUs (Intel Xeon).", "r²SCAN single point in our DFT code (208 atoms): 249 s on 60 vCPUs (AMD EPYC)."]}